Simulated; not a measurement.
{"formula": "Ni3P", "space_group": "I-4", "property": "relaxed structure and ground state", "method": {"name": "PBEsol", "program": "dft", "in_general": "The crystal is relaxed with density functional theory in a plane-wave PAW code, using PBEsol, a GGA functional, with spin. DFT starts from a learned potential's guess (PET-MAD or PET-OMat) where that lies near the starting structure, and from the starting structure too where the guess goes far. A few collinear magnetic orders are tried wherever a moment survives, and the relaxation keeps the starting symmetry unless such an order lowers it. All this is at 0 K, for perfectly ordered crystals, without zero-point energy, spin–orbit coupling, a Hubbard U or long-range dispersion forces."}, "structure": {"cell": {"a": 8.836, "c": 4.321}, "sites": [["Ni", "8g", 0.0327, 0.1345, 0.2258], ["Ni", "8g", 0.0768, 0.6121, 0.0087], ["Ni", "8g", 0.1683, 0.7205, 0.4953], ["P", "8g", 0.0484, 0.2146, 0.73]], "relaxed_in": "PBEsol", "starting_structure": "a measured one from the Crystallography Open Database", "before_relaxation": {"space_group": "I-4", "cell": {"a": 8.95, "c": 4.385}, "sites": [["Ni", "8g", 0.031, 0.1349, 0.222], ["Ni", "8g", 0.0783, 0.6132, 0.002], ["Ni", "8g", 0.1677, 0.7201, 0.5], ["P", "8g", 0.0458, 0.2131, 0.73]]}}, "values": {"volume_Å3_per_atom": 10.54, "density_g_per_cm3": 8.15, "formation_energy_eV_per_atom": -0.515, "band_gap_eV": 0.0, "magnetic_order": "none"}, "measured": ["Measured at an unlisted temperature: a = 8.950 Å and c = 4.385 Å (Skála and Drábek, Mineralogical Magazine, 2003; COD 9011823). The relaxed volume is 4.0% smaller. In the measured cell, the relaxed fractional coordinates put every atom within 0.04 Å of its measured place."], "notes_on_the_results": {"notes": ["Relaxed Ni₃P: space group I-4, 16 atoms in the primitive cell, 10.54 Å³ per atom, 8.15 g/cm³", "Neighbours: Ni1 has 4 P (1 at 2.26, 2 at 2.29 and 1 at 2.32 Å) and 7 Ni at 2.45 to 2.61 Å. Ni2 has 2 P at 2.19 and 2.24 Å and 12 Ni at 2.40 to 2.88 Å. Ni3 has 3 P (1 at 2.19, 1 at 2.24 and 1 at 2.30 Å) and 10 Ni at 2.45 to 2.78 Å. P has 9 Ni at 2.19 to 2.32 Å.", "Formation energy: −0.515 eV per atom, from ferromagnetic fcc Ni (space group Fm-3m) and black P (space group Cmce; measured enthalpies usually start from red P or else from white P, which lies higher).", "Magnetism: no moments. No lower state came from starting with parallel or opposed spins.", "Band gap (PBEsol): none, so it is a metal. The density of states at the Fermi level, averaged over about 0.1 eV, is 0.54 per eV per atom."]}, "run_times": {"this_calculation": ["PBEsol single point, 8 runs (16 atoms): from 26 s (192 k-points, light settings) to 5.7 min (180 k-points, spin-polarised, light settings) on 4 vCPUs (Intel Xeon), summing to 18 min.", "PBEsol single point, 4 runs (spin-polarised, light settings): from 25 s (32 atoms, 90 k-points) to 4.5 min (32 atoms, 96 k-points) on 16 vCPUs, summing to 8.6 min.", "PBEsol relaxation (16 atoms, 320 k-points, 5 steps): 84 s on 16 vCPUs (Intel Xeon).", "PBEsol single point with band energies (16 atoms, 320 k-points, bands at 193 k-points): 34 s on 16 vCPUs (AMD EPYC).", "Together these used 4.0 vCPU-hours."]}}